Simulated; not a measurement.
{"step": "BHOC(CH3)(CHC(CH3)(O))* → BOC(CH3)(CHC(CH3)(O))* + H*", "face": "Ru(10-15)", "about": "Part of a network of reactions for the thermal atomic layer deposition of Ru on itself. The slab was cut from the crystal at rev-vdW-DF2's lattice (a = 2.711, c = 4.276 Å), and is 7.2 Å thick, with its lowest 50% of atoms held. It has narrow (0001) terraces, between steps of both close-packed sorts. In rev-vdW-DF2's tests of this slab with Cl, CO and an adatom, a finer k-mesh than the energies' moved an energy of adsorption by up to 0.01 eV (0.6%), a wider cell (where the site was the same) by 0.01 eV (0.6%), and more held layers by 0.13 eV (7.0%), where the percentages are of those energies' mean size.", "method": "Plane-wave PAW DFT in our DFT code. rev-vdW-DF2 made the structures and vibrations, from starts that learned potentials proposed, and r²SCAN+rVV10, optB88-vdW and RPBE are single points on those structures. optB88-vdW is close kin to rev-vdW-DF2, so their agreement shows little, and RPBE has no dispersion, so it binds large fragments too weakly. A star marks what is adsorbed. Each fragment is alone in its cell on a clean face, where a film that grows is crowded and rough. Energies are electronic, with no zero-point energy unless they say so. The slab is Ru80, with its lowest 40 atoms held, in a cell of 1.35 nm² by 25 Å, with a dipole correction. Its k-mesh is 2×2 shifted for structures and 3×3 for energies, which are extrapolated from a Gaussian smearing of 0.2 eV. Each energy had a search for lower electronic states. rev-vdW-DF2's also tested for a magnet, and the other methods have spin only where it found one. Wavenumbers are with the slab held still, so by the reduced mass the stretch of a bond to one of its atoms is too low, by up to about half where that atom is much the lighter. Reactants and products are each at their lowest found, and apart, from runs that aren't among those timed here. Atoms count as bonded within 1.22 times the sum of their covalent radii plus 0.1 Å, and hollows of different stacking aren't told apart.", "search": "The learned potential PET-MAD began 18 scans and 40 guesses with the bonds half made, and refined the lowest, which it also tried at 24 other places. Another learned potential climbed from 32 copies of the lowest tops. DFT tried 4 of the lowest paths, and a lower one may exist. Moves between sites and conformers are taken to be faster than the step. One calculator jumped between all these structures, which is the likely cause of any warning on its trajectory's energy.", "known_errors": ["Against 15 barriers of small molecules on Ru, Rh, Ir and NiAl, derived from measurements (three are those of functionals that match molecular beams, one of them RPBE), the mean absolute error was 0.41 eV (46% of the mean size) in rev-vdW-DF2, 0.50 (55%) in r²SCAN+rVV10, 0.35 (39%) in optB88-vdW and 0.16 (18%) in RPBE. On average rev-vdW-DF2 put the 7 from the gas 0.56 eV (77%) too low, the 5 splittings on the surface 0.29 eV (31%) too low and the 3 recombinations 0.28 eV (22%) too high. In rev-vdW-DF2, 29 differences between them of over 0.2 eV (0.87 on average) were 58% off, and 86% had the right sign. So rev-vdW-DF2 missed our pass mark (0.2 eV and 25%, with differences under 50% off and 85% right in sign). RPBE met it. Trends between faces are barely tested. No measured case had a halogen, a precursor or a large ligand, or was on Mo or a silicide.", "A random 162 steps were searched again on PET-MAD alone, about three times as hard and from another seed. In rev-vdW-DF2 its top was over 0.1 eV lower (about 14% of a typical barrier) in 24, and that much higher in 11. Only 10 of the lower ones were converged saddles that lead to the products, and those were at most 0.5 eV lower.", "As a test of the program alone, VASP made r²SCAN+rVV10 single points on the same structures for 1099 steps of smaller fragments without spin. Its barriers differed from our DFT code's by a mean 0.004 eV (0.6% of their mean size), and by at most 0.03."], "outcome": "The top is a saddle that was converged on DFT's forces, with a negative curvature along its mode. DFT relaxations from its two sides gave the structures before and after it. Those could stop at 0.05 eV/Å, so either may be a shelf and no true minimum.", "top_above_the_reactants_eV": {"rev-vdW-DF2": 0.01, "r²SCAN+rVV10": 0.01, "optB88-vdW": 0.06, "RPBE": 0.05, "range": "0.05 eV, of values near zero (0.05 eV without RPBE)"}, "reaction_energy_eV": {"rev-vdW-DF2": -0.43, "r²SCAN+rVV10": -0.5, "optB88-vdW": -0.46, "RPBE": -0.59, "range": "0.16 eV, 32% of their mean size (0.07 eV without RPBE)", "signs": "agree"}, "rates": {"about": "By transition-state theory, at kT/h over the highest in free energy of the top and the two sides, with no tunnelling, diffusion or count of equivalent paths. Where two fragments meet, a constant is per site, and is to be multiplied by both coverages. The adsorbate's atoms vibrate harmonically on a rigid slab, with imaginary modes and those under 50 cm⁻¹ raised to that, which understates the entropy of what is loosely bound.", "°C": [200, 300, 400], "forward": {"rev-vdW-DF2_zero_point_change_to_the_top_eV": -0.1, "rev-vdW-DF2_prefactor_over_the_top_at_300_°C_per_s": "3.8e+12", "log10_rate_constant_per_s": {"rev-vdW-DF2": [13.0, 13.1, 13.1], "r²SCAN+rVV10": [13.0, 13.1, 13.1], "optB88-vdW": [12.9, 12.9, 12.9], "RPBE": [13.0, 13.0, 13.0], "range": [0.1, 0.2, 0.2], "range_without_RPBE": [0.1, 0.2, 0.2]}}, "backward": {"rev-vdW-DF2_zero_point_change_to_the_top_eV": -0.06, "rev-vdW-DF2_prefactor_over_the_top_at_300_°C_per_s": "1.4e+12", "log10_rate_constant_per_s": {"rev-vdW-DF2": [7.6, 8.5, 9.2], "r²SCAN+rVV10": [6.9, 7.9, 8.7], "optB88-vdW": [7.2, 8.1, 8.7], "RPBE": [5.9, 7.1, 7.9], "range": [1.7, 1.4, 1.3], "range_without_RPBE": [0.7, 0.6, 0.5]}}}, "in_rev-vdW-DF2": {"apart": {"BHOC(CH3)(CHC(CH3)(O))*": "B to 3 Ru; H to 1 Ru; C to 1 Ru (×3); O to 1 Ru", "BOC(CH3)(CHC(CH3)(O))*": "B to 3 Ru; C to 1 Ru (×2); O to 1 Ru", "H*": "H to 2 Ru"}, "along_the_path": {"before": {"eV_against_the_top_on_the_structures_mesh": -0.04, "parting_B1–H2_Å": 1.45, "bonded": "B to 5 Ru; H to 2 Ru; O to 1 Ru (×2); C to 1 Ru (×3)"}, "top": {"eV_against_the_top_on_the_structures_mesh": 0.0, "parting_B1–H2_Å": 1.83, "bonded": "B to 5 Ru; H to 2 Ru; O to 1 Ru (×2); C to 1 Ru (×3)"}, "after": {"eV_against_the_top_on_the_structures_mesh": -0.22, "parting_B1–H2_Å": 3.15, "bonded": "B to 5 Ru; H to 3 Ru; O to 1 Ru (×2); C to 1 Ru (×3)"}}, "at_the_top": {"bonds_to_the_slab_Å": {"B1–Ru(s)": [2.12, 2.27, 2.43, 2.51, 2.64], "H2–Ru(s)": [1.83, 1.87], "O3–Ru(s)": [2.3], "C4–Ru(s)": [2.2], "C9–Ru(s)": [2.22], "C11–Ru(s)": [2.3], "O16–Ru(s)": [1.98]}, "own_bonds_Å": {"B1–O3": 1.42, "O3–C4": 1.53, "C4–C5": 1.51, "C4–C9": 1.5, "C9–C11": 1.43, "C11–C12": 1.51, "C11–O16": 1.35}, "bader_charge_e": -0.96, "bader_charges_e": {"B1": 0.75, "O3": -1.24, "C4": 0.2, "C5": 0.03, "C9": -0.12, "C11": 0.52, "C12": 0.02, "O16": -1.02}, "work_function_eV": {"clean": 4.87, "with_it": 4.65}, "d_band_centre_of_the_bonded_atoms_when_clean_eV": -1.44, "largest_move_of_a_slab_atom_Å": 0.11, "wavenumbers_cm-1": "469i 86 109 130 142 169 186 206 255 282 286 316 335 362 420 454 491 497 558 583 639 769 836 847 890 924 984 990 1020 1034 1127 1160 1257 1258 1331 1348 1378 1405 1410 1414 1433 2889 2927 2946 2991 3008 3012 3026", "structure_Å": "B1 0.00 0.00 0.17; H2 1.59 0.00 1.07; O3 -1.08 0.11 1.10; C4 -1.90 1.39 1.26; C5 -1.13 2.35 2.14; H6 -0.18 2.64 1.66; H7 -1.74 3.25 2.30; H8 -0.92 1.88 3.11; C9 -3.19 0.88 1.81; H10 -3.13 -0.07 2.35; C11 -4.34 1.68 2.08; C12 -5.46 1.13 2.94; H13 -5.34 1.50 3.97; H14 -6.44 1.49 2.57; H15 -5.47 0.03 2.96; O16 -4.36 3.02 1.93; Ru(s) -0.20 1.20 -1.56; Ru(s) 0.09 -1.57 -1.46; Ru(s) -2.27 -0.50 -0.77; Ru(s) 2.00 1.34 -0.11; Ru(s) 2.30 -1.28 -0.10; Ru(s) -2.52 2.17 -0.71; Ru(s) -4.54 0.61 0.06; Ru(s) -4.84 3.34 0.04"}}, "run_times": ["a search for a fragment's poses with the learned potential PET-MAD (96 atoms): 1,089 s on 16 vCPUs (AMD EPYC).", "a search for a step's saddles with the learned potential PET-MAD (96 atoms): 738 s on 16 vCPUs (Intel Xeon).", "rev-vdW-DF2 search for a saddle and its ends in our DFT code, with the learned potential PET-MAD choosing the steps, 2 runs (96 atoms): 1,258 to 2,856 s each on 16 vCPUs (Intel Xeon).", "rev-vdW-DF2 relaxation of a slab in our DFT code (80 atoms): 45 s on 16 vCPUs (AMD EPYC).", "rev-vdW-DF2 single point on a slab in our DFT code, with a search for lower electronic states, 3 runs (80 to 96 atoms): 31 to 407 s each on 16 vCPUs (AMD EPYC).", "r²SCAN+rVV10 single point on a slab in our DFT code, with a search for lower electronic states, 2 runs (80 to 96 atoms): 170 to 215 s each on 16 vCPUs (AMD EPYC).", "optB88-vdW single point on a slab in our DFT code, with a search for lower electronic states, 2 runs (80 to 96 atoms): 45 to 94 s each on 16 vCPUs (AMD EPYC).", "RPBE single point on a slab in our DFT code, with a search for lower electronic states, 2 runs (80 to 96 atoms): 39 to 97 s each on 16 vCPUs (AMD EPYC).", "searches for saddles and their ends with a learned potential, and not DFT (96 atoms): 19 s on one shared H100.", "rev-vdW-DF2 force constants of an adsorbate by finite differences in our DFT code, 3 runs (96 atoms): 829 to 2,190 s each on 16 vCPUs (AMD EPYC, Intel Xeon)."]}